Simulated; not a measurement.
{"formula": "Ba3ThSe5S2", "space_group": "Imm2", "property": "spin–orbit splittings at the band edges", "method": {"name": "r²SCAN with spin–orbit coupling", "program": "dft", "known_error": "In our tests on 11 semiconductors with no atom heavier than tellurium, r²SCAN's split-off energies were typically 5% under the measured ones (in Carrier and Wei, arXiv:cond-mat/0403409), while its gaps are usually too narrow, and its spin splittings have had only one test against measurement (Sakano et al., arXiv:1205.3005)."}, "notes": ["The bands, and so the gap, were made self-consistent with spin–orbit coupling, with no atom moved.", "Coordinates of k are in the reciprocal axes of the conventional cell.", "The remaining notes are on the crystal's structure and ground state.", "The gap in r²SCAN+rVV10 is typically 20 to 30% too narrow, by our tests."], "values": {"r²SCAN_gap_without_the_coupling_eV": 1.84, "r²SCAN_gap_with_the_coupling_eV": 1.79, "valence_top_at": "near k = (0.56, 0, 0.02)", "conduction_bottom_at": "zone-boundary point k = (0.5, 0.5, 0)", "valence_spin_splitting_meV": 86, "conduction_spin_splitting_meV": 0, "conduction_spin_splitting_coefficient_α_eV_Å": "under 0.05"}, "structure": {"cell": {"a": 5.818, "b": 12.45, "c": 9.342}, "sites": [["Ba", "2a", 0, 0, 0], ["Ba", "4d", 0, 0.2625, 0.2986], ["Th", "2b", 0, 0.5, 0.92], ["Se", "2a", 0, 0, 0.3603], ["Se", "4d", 0, 0.2652, 0.9537], ["Se", "4d", 0, 0.4046, 0.6177], ["S", "4c", 0.3196, 0, 0.7088]], "relaxed_in": "r²SCAN+rVV10", "starting_structure": "a calculated one, made by putting other elements into a structure from the Materials Project or the Crystallography Open Database and relaxing it with the learned potential PET-OMat"}, "ground_state": {"method": "r²SCAN+rVV10", "program": "dft", "energy_above_hull_meV_per_atom": 33, "magnetic_order": "none"}, "notes_on_the_results": {"notes": ["Without the coupling, neither edge is a threefold level that lies clear of the other bands, so no split-off energy is given.", "Spins at the valence edge: the band's two branches lie 86 meV apart, with their spins along [0 1 0]. The edge is a valley away from the k-points at which time reversal makes them meet, so it has no linear coefficient. Of such points the band comes nearest to the edge at the zone-boundary point k = (0.5, 0, 0.5), 100 meV lower, near which its branches part by 2αk, with α of 0.12 eV Å along [2 0 −3], 0.05 along [0 1 0], and next to nothing at right angles to both.", "Spins at the conduction edge: the band's two branches lie within 1 meV of each other. Near the zone-boundary point k = (0.5, 0.5, 0) they have no splitting that is linear in k, or one with a coefficient under 0.05 eV Å. The fit gives about 0.036, which is too small to be resolved here."]}, "run_times": {"this_property": ["r²SCAN single point, 2 runs (11 atoms): 14 s (32 k-points) and 29 s (135 k-points) on 4 vCPUs (Intel Xeon).", "r²SCAN single point with band energies, 3 runs (11 atoms, 32 k-points): from 14 s (bands at 17 k-points) to 38 s (bands at 57 k-points) on 4 vCPUs, summing to 79 s.", "r²SCAN+SOC single point with band energies (11 atoms, 32 k-points, with a search for the band edges over many further k-points): 86 s on 16 vCPUs (Intel Xeon).", "Together these used 31 vCPU-minutes."]}}